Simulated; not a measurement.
{"formula": "Y2SbTe", "space_group": "R-3m", "property": "relaxed structure and formation energy", "method": {"name": "r²SCAN+rVV10", "program": "dft"}, "notes": ["A learned potential took the relaxation's first steps, and DFT finished it. No distortion of lower symmetry was looked for, except any that an order of spins or orbitals brings, so the crystal may be unstable against one.", "The values with spin–orbit coupling rest on a further run, with no atom moved. All the others leave it out.", "The hull is built from a list of measured and predicted phases of these elements, in the same method. Most of those were relaxed by a learned potential and then loosely by DFT, which in a few left the potential's cell as it was.", "In our tests the cohesive energies of 22 transition metals missed by 0.4 eV per atom on average, and a compound carries its elements' errors in proportion.", "The states at the Fermi level are averaged over about 0.1 eV.", "The formation energy is relative to hcp Y (ferromagnetic in r²SCAN+rVV10, unlike the real metal; the moments lower that metal by about 40 meV per Y atom), rhombohedral Sb and trigonal Te."], "caution": "Some of these results are doubtful; see the notes after them.", "structure": {"cell": {"a": 4.358, "c": 21.386}, "sites": [["Y", "6c", 0, 0, 0.2539], ["Sb", "3a", 0, 0, 0], ["Te", "3b", 0, 0, 0.5]], "relaxed_in": "r²SCAN+rVV10", "before_relaxation": {"source": "a calculated one from the Alexandria database", "space_group": "R-3m", "cell": {"a": 4.379, "c": 21.517}, "sites": [["Y", "6c", 0, 0, 0.254], ["Sb", "3a", 0, 0, 0], ["Te", "3b", 0, 0, 0.5]]}}, "values": {"formation_energy_eV_per_atom": -1.528, "energy_above_hull_meV_per_atom": 0, "cohesive_energy_eV_per_atom": 5.02, "band_gap_eV": 0.0, "states_at_fermi_level_per_eV_per_atom": 0.39, "unenhanced_sommerfeld_coefficient_mJ_per_K2_per_mol_of_atoms": 0.92, "density_g_per_cm3": 6.05, "volume_Å3_per_atom": 29.31, "magnetic_order": "none", "formation_energy_with_spin_orbit_eV_per_atom": -1.523, "band_gap_with_spin_orbit_eV": 0.0, "states_at_fermi_level_with_spin_orbit_per_eV_per_atom": 0.39, "dimensions_of_bonding": 3, "is_polar": false, "nearest_neighbours_Å": {"Y–Sb": 3.04, "Y–Te": 3.13}, "neighbours": {"Y": "3 Sb at 3.04 Å and 3 Te at 3.13 Å", "Sb": "6 Y at 3.04 Å [octahedron]", "Te": "6 Y at 3.13 Å [TeY₆ octahedron]"}, "lowest_mixture_of_other_formulas": [{"formula": "Y3Sb2Te", "space_group": "Immm", "share_of_atoms": 0.75, "formation_energy_eV_per_atom": -1.506, "structure_is_from": "OQMD"}, {"formula": "YTe", "space_group": "P6_3/mmc", "share_of_atoms": 0.25, "formation_energy_eV_per_atom": -1.578, "structure_is_by_analogy": true}], "energy_above_that_mixture_meV_per_atom": -3}, "notes_on_the_results": {"notes": ["Through its 3 Te, Y shares edges with 3 Y, and corners with 9 Y (Y–Te–Y 88 to 180°). That count leaves out Sb.", "The YTe in the mixture lies 35 meV per atom below a measured form, which is in space group Fm-3m (COD 9008769).", "Learned potentials relaxed some other structures of this formula and put them higher, and DFT didn't calculate them, so one may still be lower. The nearest is in space group P4/mmm, and is estimated to lie about 15 meV per atom higher.", "The relaxed crystal is itself among the listed phases, one built by analogy with a form of Tm₂SbTe.", "No lower state came from starting with parallel spins."], "on_the_method": {"known_error": "On compounds with a large volume per atom in our tests, it missed measured formation enthalpies by 0.06 eV per atom and volumes by 1.7% on average. Its competing phases and elements may have used any of our builds. Put on one zero, their energies agreed within 0.13 meV per atom in nine of ten, but about one magnetic run in fifty ended in another state."}}, "run_times": {"relaxation_and_ground_state": ["The learned potential PET-MAD, first guess at the structure, which DFT may not use (4 atoms): 16 s on 4 vCPUs (AMD EPYC).", "r²SCAN+rVV10 single point, 4 runs (4 atoms): from 4 s (108 k-points, spin-polarised) to 5 s (256 k-points, spin-polarised, light settings) on 4 vCPUs (AMD EPYC), summing to 18 s.", "r²SCAN+rVV10 relaxation (4 atoms, 392 k-points, 4 steps): 9 s on 4 vCPUs (AMD EPYC).", "r²SCAN+rVV10 relaxation (4 atoms, 2,048 k-points, 4 steps): 13 s on 16 vCPUs (Intel Xeon).", "r²SCAN+rVV10 single point with band energies (4 atoms, 392 k-points, bands at 180 k-points): 10 s on 4 vCPUs (AMD EPYC).", "r²SCAN+rVV10 single point with density of states (4 atoms, 1,323 k-points): 10 s on 4 vCPUs (AMD EPYC).", "r²SCAN+rVV10+SOC single point with density of states (4 atoms, 1,323 k-points): 11 s on 16 vCPUs (AMD EPYC).", "Together these used 11 vCPU-minutes."]}}